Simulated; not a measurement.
{"fragment": "MoCp(CO)2(NO)", "formula": "MoC7H5NO3", "abbreviations": {"Cp": "cyclopentadienyl, C5H5"}, "face": "Mo(321)", "about": "Part of a network of reactions for the thermal atomic layer deposition of Mo on itself. The slab was cut from the crystal at rev-vdW-DF2's lattice (a = 3.149 Å), and is 8.2 Å thick, with its lowest 45% of atoms held. It has narrow (110) terraces, between close-packed steps. In rev-vdW-DF2's tests of this slab with Cl, CO and an adatom, a finer k-mesh than the energies' moved an energy of adsorption by up to 0.02 eV (0.9%), a wider cell (where the site was the same) by 0.010 eV (0.5%), and more held layers by 0.007 eV (0.4%), where the percentages are of those energies' mean size.", "method": "Plane-wave PAW DFT. rev-vdW-DF2 made the structures and vibrations, from starts that learned potentials proposed, and r²SCAN+rVV10, optB88-vdW and RPBE are single points on those structures. optB88-vdW is close kin to rev-vdW-DF2, so their agreement shows little, and RPBE has no dispersion, so it binds large fragments too weakly. A star marks what is adsorbed. Each fragment is alone in its cell on a clean face, where a film that grows is crowded and rough. Energies are electronic, with no zero-point energy unless they say so. The slab is Mo99, with its lowest 45 atoms held, in a cell of 1.67 nm² by 25 Å, with a dipole correction. Its k-mesh is 2×2 shifted for structures and 2×2 shifted for energies, which are extrapolated from a Gaussian smearing of 0.2 eV. Each energy had a search for lower electronic states. rev-vdW-DF2's also tested for a magnet, and the other methods have spin only where it found one. Free molecules and solids were relaxed in rev-vdW-DF2 too, in cells and meshes of their own, and each method has one cutoff for them and the slab. Atoms count as bonded within 1.22 times the sum of their covalent radii plus 0.1 Å, and hollows of different stacking aren't told apart. Wavenumbers are with the slab held still, so by the reduced mass the stretch of a bond to one of its atoms is too low, by up to about half where that atom is much the lighter.", "search": "The learned potential PET-MAD relaxed 64 starts, which were made by bringing the free molecule down onto the face, and as that could put its centre on the slab, 48 more that were docked. It then tried 32 changes to the lowest. Another learned potential relaxed 96 more starts. DFT relaxed 2 of the proposed structures.", "known_errors": ["Against 9 binding energies of H, O and small molecules on Ru, Rh and Ir, derived from measurements, the mean absolute error was 0.33 eV (29% of the mean size) in rev-vdW-DF2, 0.49 (43%) in r²SCAN+rVV10, 0.33 (29%) in optB88-vdW and 0.29 (25%) in RPBE. In rev-vdW-DF2, all of them were too strong. RPBE's error is mostly that of NH₃ and two alkanes, which it binds too weakly or not at all. In rev-vdW-DF2, 7 differences between them of over 0.2 eV (0.61 on average) were 25% off, and 100% had the right sign. So rev-vdW-DF2 missed our pass mark (0.2 eV and 25%, with differences under 50% off and 85% right in sign). Trends between faces are barely tested. No measured case had a halogen, a precursor or a large ligand, or was on Mo or a compound.", "In all 26 whole reactions that were checked against tabulated enthalpies (of metal halides, carbonyls and RuO₄), all four methods put the way from the gaseous precursor to the film too far uphill, by a mean 1.6 to 1.9 eV a molecule (47% to 57% of the mean size). Their spread doesn't show this error, and how it's shared among the steps is unknown.", "A random 75 early fragments were searched again, about three times as hard and from another seed. In rev-vdW-DF2 that found a state over 0.1 eV lower (3% of a mean formation energy) in 6 of them, by at most 0.8 eV. The larger ones among them had had about 50 to 65 starts on PET-MAD, where later ones have 112."], "first_starts_that_became_something_else_on_PET-MAD": {"MoCpN(CO)2* + O*": 10, "MoCpN(CO)* + CO* + O*": 1}, "adsorption_energy_eV": {"reaction": "MoCp(CO)2(NO)(g) → MoCp(CO)2(NO)*", "rev-vdW-DF2": -6.31, "r²SCAN+rVV10": -7.08, "optB88-vdW": -6.07, "RPBE": -3.28, "range": "3.80 eV, 67% of their mean size (1.01 eV without RPBE)", "signs": "agree"}, "formation_energy_eV": {"reaction": "Mo(solid) + 7 CH4(g) + 3 H2O(g) + NH3(g) → MoCp(CO)2(NO)* + 16 H2(g)", "rev-vdW-DF2": 5.46, "r²SCAN+rVV10": 6.36, "optB88-vdW": 5.35, "RPBE": 9.22, "range": "3.87 eV, 59% of their mean size (1.01 eV without RPBE)", "signs": "agree"}, "desorption": {"about": "Whole, by detailed balance with an ideal gas, assuming that every collision sticks with no barrier, on 15 sites a nm². It may react sooner. The adsorbate's atoms vibrate harmonically on a rigid slab, with imaginary modes and those under 50 cm⁻¹ raised to that, which understates the entropy of what is loosely bound.", "°C": [200, 300, 400], "rev-vdW-DF2_zero_point_change_on_adsorbing_eV": -0.11, "free_energy_of_adsorption_at_10_Pa_eV": {"rev-vdW-DF2": [-4.73, -4.38, -4.04], "r²SCAN+rVV10": [-5.5, -5.15, -4.8], "optB88-vdW": [-4.49, -4.14, -3.79], "RPBE": [-1.7, -1.35, -1.0]}, "log10_rate_constant_per_s": {"rev-vdW-DF2": [-46.7, -34.9, -26.6], "r²SCAN+rVV10": [-54.8, -41.6, -32.3], "optB88-vdW": [-44.1, -32.7, -24.8], "RPBE": [-14.4, -8.2, -3.9], "range": [40.4, 33.4, 28.4], "range_without_RPBE": [10.7, 8.9, 7.5]}}, "in_rev-vdW-DF2": {"bonded": "Mo to 5 Mo; C to 3 Mo; O to 2 Mo (×3); C to 4 Mo; N to 3 Mo", "bonds_to_the_slab_Å": {"Mo1–Mo(s)": [2.87, 2.88, 3.06, 3.27, 3.27], "C12–Mo(s)": [2.19, 2.19, 2.49], "O13–Mo(s)": [2.15, 2.25], "C14–Mo(s)": [2.22, 2.25, 2.38, 2.43], "O15–Mo(s)": [2.15, 2.19], "N16–Mo(s)": [2.04, 2.1, 2.45], "O17–Mo(s)": [2.1, 2.23]}, "own_bonds_Å": {"Mo1–C2": 2.36, "Mo1–C4": 2.34, "C2–C4": 1.43, "Mo1–C6": 2.32, "C4–C6": 1.43, "Mo1–C8": 2.35, "C6–C8": 1.42, "Mo1–C10": 2.36, "C2–C10": 1.43, "C8–C10": 1.43, "Mo1–C12": 2.14, "C12–O13": 1.39, "Mo1–C14": 2.1, "C14–O15": 1.41, "Mo1–N16": 2.06, "N16–O17": 1.49}, "bader_charge_e": -3.33, "bader_charges_e": {"Mo1": 1.28, "C2": -0.12, "C4": -0.12, "C6": -0.11, "C8": -0.12, "C10": -0.12, "C12": -0.31, "O13": -1.07, "C14": -0.44, "O15": -1.07, "N16": -0.81, "O17": -0.75}, "work_function_eV": {"clean": 4.46, "with_it": 4.04}, "d_band_centre_of_the_bonded_atoms_when_clean_eV": -0.18, "largest_move_of_a_slab_atom_Å": 0.32, "wavenumbers_cm-1": "42 74 88 127 150 155 220 230 269 295 301 310 330 336 354 366 396 412 423 454 468 497 549 572 589 591 610 806 816 821 822 838 857 879 901 909 994 999 1043 1051 1111 1242 1350 1350 1410 1415 3138 3139 3150 3152 3159", "poses_and_their_eV_above_it_on_the_structures_mesh": [["Mo to 5 Mo; C to 3 Mo; O to 2 Mo (×3); C to 4 Mo; N to 3 Mo", 0.0], ["Mo to 3 Mo; C to 3 Mo (×2); O to 1 Mo (×2); O to 3 Mo; N to 3 Mo", 0.23]], "structure_Å": "Mo1 0.00 0.00 1.39; C2 -0.08 -1.42 3.27; H3 -0.24 -2.49 3.17; C4 -1.11 -0.44 3.40; H5 -2.18 -0.63 3.39; C6 -0.48 0.83 3.51; H7 -0.99 1.79 3.58; C8 0.93 0.64 3.45; H9 1.69 1.42 3.46; C10 1.17 -0.76 3.29; H11 2.15 -1.22 3.21; C12 1.94 0.40 0.58; O13 3.13 0.16 1.26; C14 -1.24 -1.39 0.42; O15 -1.66 -2.59 1.03; N16 -1.11 1.63 0.79; O17 -2.12 2.51 1.43; Mo(s) 0.08 -0.94 -1.51; Mo(s) -2.00 0.46 -0.62; Mo(s) 0.46 2.07 -0.54; Mo(s) 2.50 -1.66 0.09; Mo(s) 0.27 -2.98 0.07; Mo(s) 2.44 0.50 -1.55; Mo(s) 4.87 -0.15 0.03; Mo(s) -2.35 -2.28 -1.56; Mo(s) -2.22 -4.40 0.03; Mo(s) -1.46 3.93 0.03; Mo(s) -3.87 2.36 0.07"}, "run_times": ["a search for a fragment's poses with the learned potential PET-MAD (116 atoms): 891 s on 16 vCPUs (AMD EPYC).", "relaxations with a learned potential, and not DFT (116 atoms): 36 s on one shared H100.", "rev-vdW-DF2 relaxation of a slab, 3 runs (99 to 116 atoms): 82 to 1,351 s each on 16 vCPUs (AMD EPYC, Intel Xeon).", "rev-vdW-DF2 single point on a slab, with a search for lower electronic states, 3 runs (99 to 116 atoms): 57 to 800 s each on 16 vCPUs (AMD EPYC, Intel Xeon).", "r²SCAN+rVV10 single point on a slab, with a search for lower electronic states, 2 runs (99 to 116 atoms): 197 to 416 s each on 16 vCPUs (AMD EPYC).", "optB88-vdW single point on a slab, with a search for lower electronic states, 2 runs (99 to 116 atoms): 82 to 90 s each on 16 vCPUs (AMD EPYC, Intel Xeon).", "RPBE single point on a slab, with a search for lower electronic states, 2 runs (99 to 116 atoms): 51 to 91 s each on 16 vCPUs (AMD EPYC).", "rev-vdW-DF2 force constants of an adsorbate by finite differences in the DFT code, 3 runs (116 atoms): 1,115 to 1,580 s each on 16 vCPUs (AMD EPYC)."]}